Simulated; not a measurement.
{"formula": "BaTaO2N", "space_group": "P4/mmm", "property": "Bader charges", "method": {"name": "r²SCAN, with Bader's analysis of the density", "program": "our DFT code", "known_error": "In our tests on over 100 crystals, our DFT code's and VASP's mean charges of an element differed by 0.01 e in the median, and by about 0.3 e at most, in perchlorates, where our DFT code's match a calculation with all the electrons."}, "notes": ["A Bader charge is not an oxidation state: in a salt it's usually smaller, and in an alloy it also counts how the atoms share the space.", "Our own script averages the atoms' charges, and gives any maximum of the density on a bond between two like atoms of a non-metal or metalloid to those atoms.", "The values leave out spin–orbit coupling."], "structure": {"cell": {"a": 4.101, "c": 4.104}, "sites": [["Ba", "1a", 0, 0, 0], ["Ta", "1d", 0.5, 0.5, 0.5], ["O", "2e", 0, 0.5, 0.5], ["N", "1c", 0.5, 0.5, 0]], "relaxed_in": "r²SCAN", "starting_structure": "a calculated one from the Materials Project"}, "values": {"mean_charges_e": {"Ba": 1.53, "Ta": 2.83, "O": -1.35, "N": -1.66}, "mean_basin_volumes_Å3": {"Ba": 20.9, "Ta": 9.4, "O": 12.3, "N": 14.0}}, "ground_state": {"method": "r²SCAN", "program": "our DFT code", "energy_above_hull_meV_per_atom": 76, "magnetic_order": "none"}, "notes_on_the_results": {"notes": ["The remaining notes are on the crystal's structure and ground state.", "The crystal lies 76 meV per atom above another structure of this formula, one from our own calculations in space group P3_121.", "At its size, the gap in r²SCAN is typically 20 to 40% too narrow, by our tests, and can be under half the real one."]}, "run_times": {"this_property": ["Our DFT code, r²SCAN single point with Bader charges (5 atoms, 588 k-points): 6 s on 4 vCPUs (AMD EPYC)."]}}